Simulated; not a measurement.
{"formula": "Ag2SnTe2Se", "space_group": "Cmc2_1", "property": "dielectric response", "method": {"name": "r²SCAN perturbation theory for the field, and r²SCAN+rVV10 finite displacements for the vibrations, at 0 K", "program": "dft", "known_error": "In our tests against measurements, in r²SCAN, electronic permittivities were typically 5% off (81 crystals)."}, "notes": ["The remaining notes are on the crystal's structure and ground state.", "The ground state's two gaps alone don't show whether spin–orbit coupling has inverted the bands.", "r²SCAN+rVV10 puts Cu's and Ag's filled d levels too high, so such a compound's gap is typically 0.6 to 1.1 eV too narrow, and can close."], "caution": "Some of these results are doubtful; see the notes after them.", "structure": {"cell": {"a": 13.449, "b": 7.629, "c": 7.246}, "sites": [["Ag", "8b", 0.1559, 0.1683, 0], ["Sn", "4a", 0, 0.3402, 0.494], ["Te", "8b", 0.1681, 0.1746, 0.379], ["Se", "4a", 0, 0.3385, 0.8631]], "relaxed_in": "r²SCAN+rVV10", "starting_structure": "a calculated one from the Alexandria database"}, "values": {"static_permittivity": null, "electronic_permittivity": null, "ionic_permittivity": null, "refractive_index": null, "principal_refractive_indices": null, "birefringence": null, "reflectance_below_the_gap": null, "electronic_polarisability_Å3_per_formula_unit": null, "static_permittivity_tensor": null, "electronic_permittivity_tensor": null, "born_charges_e": null, "infrared_active_frequencies_cm-1": null, "permittivity_that_each_adds": null, "other_optical_frequencies_cm-1": null, "highest_polar_longitudinal_frequency_cm-1": null}, "ground_state": {"method": "r²SCAN+rVV10", "program": "dft", "energy_above_hull_meV_per_atom": 58, "magnetic_order": "none"}, "notes_on_the_results": {"notes": ["The numbers that follow are only as calculated, and are too unsure to count as results. In r²SCAN+rVV10 the least direct gap is only 0.18 eV, under our limit of 0.3 eV, below which the response to a field may not be converged.", "Electronic permittivity ε∞, with the ions held: 11.58 along a, 13.17 along b and 14.07 along c, with a mean of 12.94. Well below the gap and above the vibrations, the mean gives a refractive index of 3.597, and the birefringence is 0.348. The least direct gap is only 0.18 eV in r²SCAN+rVV10, whose gaps are usually too narrow, so the electronic permittivity and the figures that grow with it may be too large. In our tests r²SCAN's ε∞ was 7% above measurement in GaAs, but 29% in Cu₂O, whose band edge has d states.", "Born charges in e, as means over directions: Ag +1.14, Sn +3.05 (principal values +2.84, +2.86 and +3.44), Te −1.47 (principal values −1.99, −1.28 and −1.14), Se −2.38 (principal values −4.50, −1.38 and −1.27). For a shift and a field along c they are +1.14, +3.43, −1.25 and −3.21.", "Static permittivity, with the ions free and the cell held: 13.4 along a, 15.7 along b and 17.3 along c, with a mean of 15.4. Of the 2.50 that the ions add to the mean permittivity, 0.54 comes from the vibration at 184 cm⁻¹ (kinetic energy 53% Se, 34% Sn and 12% Te), 0.39 from that at 131 cm⁻¹ (53% Te and 43% Ag) and 0.34 from that at 200 cm⁻¹ (52% Se and 44% Sn). The lowest vibration that adds 0.1 or more is at 128 cm⁻¹ (60% Te and 36% Ag), and adds 0.21. The polar vibrations' mean frequency, weighted by what each adds and taken over inverse squares, is 128 cm⁻¹. That leaves out those under 40 cm⁻¹, which together add only 0.06.", "Optical vibrations at Γ, without the longitudinal shift, run from 19 to 200 cm⁻¹, and number 33. The lowest optical vibration's kinetic energy is 53% Ag and 31% Te, and the highest one's 59% Sn and 41% Te. With the field that a long polar wave brings, the highest frequency in any direction is 209 cm⁻¹, and that vibration's kinetic energy is 52% Se and 43% Sn.", "The lowest frequency is too near zero to tell whether the crystal would distort, since for such a vibration a real one under 20 cm⁻¹ can't be told from an imaginary one.", "Spin–orbit coupling more than halves the gap in r²SCAN+rVV10, so these values, which leave it out, may be far off."]}, "run_times": {"this_property": ["r²SCAN+rVV10 finite-difference Γ-point phonons with their ground state (12 atoms, 5×5×5 k-mesh): 13 s on one H100 GPU.", "r²SCAN DFPT permittivity and Born charges with their ground state (12 atoms, 5×5×5 k-mesh, 576-point k-mesh for the density and further k-points of its own for the field's response): 3.0 min on 16 vCPUs (AMD EPYC).", "Together these used 48 vCPU-minutes and 13 s of an H100."]}}